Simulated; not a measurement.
{"formula": "LaPd8Bi2", "space_group": "Immm", "property": "relaxed structure and formation energy", "method": {"name": "r²SCAN", "program": "dft", "known_error": "On alloys and other crystals with few anions or none in our tests, it missed measured formation enthalpies by 0.05 eV per atom and volumes by 1.5% on average. Its competing phases and elements may have used any of our builds. Put on one zero, their energies agreed within 0.13 meV per atom in nine of ten, but about one magnetic run in fifty ended in another state."}, "notes": ["A learned potential took the relaxation's first steps, and DFT finished it. No distortion of lower symmetry was looked for, except any that an order of spins or orbitals brings, so the crystal may be unstable against one.", "The values with spin–orbit coupling rest on a further run, with no atom moved. All the others leave it out. In our tests on four compounds of Pb, formation energies lay 0.12 eV per atom below measured enthalpies on average without the coupling, and 0.03 below with it.", "The hull is built from a list of measured and predicted phases of these elements, in the same method. Most of those were relaxed by a learned potential and then loosely by DFT, which in a few left the potential's cell as it was.", "In our tests the cohesive energies of 22 transition metals missed by 0.4 eV per atom on average, and a compound carries its elements' errors in proportion.", "Without spin–orbit coupling, which lowers free atoms of Tl, Pb, Bi and Po, the cohesive energy is too high.", "The states at the Fermi level are averaged over about 0.1 eV.", "A label such as Pd1 counts that element's sites, in the structure's order.", "The formation energy is relative to double hcp La, fcc Pd (ferromagnetic in r²SCAN, unlike the real metal; the moments lower that metal by about 10 meV per Pd atom) and rhombohedral Bi.", "Our list of phases has no other structure of this formula, so none was compared."], "values": {"formation_energy_eV_per_atom": -0.367, "energy_above_hull_meV_per_atom": 104, "cohesive_energy_eV_per_atom": 4.12, "band_gap_eV": 0.0, "states_at_fermi_level_per_eV_per_atom": 0.41, "unenhanced_sommerfeld_coefficient_mJ_per_K2_per_mol_of_atoms": 0.97, "density_g_per_cm3": 11.25, "volume_Å3_per_atom": 18.89, "magnetic_order": "none", "formation_energy_with_spin_orbit_eV_per_atom": -0.326, "band_gap_with_spin_orbit_eV": 0.0, "states_at_fermi_level_with_spin_orbit_per_eV_per_atom": 0.41, "dimensions_of_bonding": 3, "is_polar": false, "nearest_neighbours_Å": {"Pd–Pd": 2.51, "La–Pd": 2.75, "Pd–Bi": 2.85}, "neighbours": {"La": "14 Pd (2 at 2.75, 4 at 3.12 and 8 at 3.50 Å, the nearest two 180° apart)", "Pd1": "6 Pd (1 at 2.51, 1 at 2.56 and 4 at 2.78 Å), 2 Bi at 2.90 Å and 2 La at 3.12 Å", "Pd2": "1 La at 2.75 Å, 4 Bi (2 at 2.85 and 2 at 3.14 Å) and 6 Pd (2 at 2.86 and 4 at 2.98 Å)", "Pd3": "7 Pd at 2.73 to 2.98 Å, 3 Bi (1 at 2.93 and 2 at 3.00 Å) and 2 La at 3.50 Å", "Bi": "12 Pd at 2.85 to 3.14 Å"}, "shortest_distances_of_other_pairs_Å": {"La–Bi": 3.86}, "lowest_mixture_of_other_formulas": [{"formula": "La2Pd9Bi", "space_group": "Amm2", "share_of_atoms": 0.545, "formation_energy_eV_per_atom": -0.647, "structure_is_from": "our own calculations"}, {"formula": "Pd5Bi2", "space_group": "C2/m", "share_of_atoms": 0.424, "formation_energy_eV_per_atom": -0.256, "structure_is_from": "the Materials Project"}, {"formula": "PdBi", "space_group": "P6_3/mmc", "share_of_atoms": 0.03, "formation_energy_eV_per_atom": -0.298, "structure_is_from": "the Materials Project"}], "energy_above_that_mixture_meV_per_atom": 104}, "structure": {"cell": {"a": 5.076, "b": 5.691, "c": 14.385}, "sites": [["La", "2a", 0, 0, 0], ["Pd", "4f", 0.2524, 0.5, 0], ["Pd", "4i", 0, 0, 0.1909], ["Pd", "8l", 0, 0.2604, 0.3613], ["Bi", "4j", 0.5, 0, 0.319]], "relaxed_in": "r²SCAN", "before_relaxation": {"source": "a calculated one from the Alexandria database", "space_group": "Immm", "cell": {"a": 5.128, "b": 5.745, "c": 14.481}, "sites": [["La", "2a", 0, 0, 0], ["Pd", "4f", 0.2516, 0.5, 0], ["Pd", "4i", 0, 0, 0.1921], ["Pd", "8l", 0, 0.2614, 0.3633], ["Bi", "4j", 0.5, 0, 0.3172]]}}, "notes_on_the_results": {"notes": ["No lower state came from starting with parallel spins."]}, "run_times": {"relaxation_and_ground_state": ["The learned potential PET-MAD, first guess at the structure, which DFT may not use (11 atoms): 12 s on 4 vCPUs (Intel Xeon).", "r²SCAN single point, 4 runs (11 atoms): from 14 s (147 k-points, light settings) to 25 s (147 k-points, spin-polarised, light settings) on 4 vCPUs (Intel Xeon), summing to 79 s.", "r²SCAN single point (11 atoms, 480 k-points): 13 s on 16 vCPUs (Intel Xeon).", "r²SCAN relaxation (11 atoms, 200 k-points, 7 steps): 15 s on 16 vCPUs (Intel Xeon).", "r²SCAN single point with band energies (11 atoms, 200 k-points, bands at 220 k-points): 10 s on 16 vCPUs (AMD EPYC).", "r²SCAN single point with density of states (11 atoms, 100 k-points, 800-point k-mesh for the density of states): 15 s on 16 vCPUs (Intel Xeon).", "r²SCAN+SOC single point with density of states (11 atoms, 100 k-points, 800-point k-mesh for the density of states): 48 s on 16 vCPUs (Intel Xeon).", "Together these used 33 vCPU-minutes."]}}